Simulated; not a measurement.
{"formula": "K2OsO4", "space_group": "C2/m", "property": "Mössbauer parameters", "of": {"nucleus": "189Os"}, "method": {"name": "r²SCAN", "program": "dft", "known_error": "These runs use the DFT code's usual PAW data, as the ground state did."}, "notes": ["The parameters are for atoms at rest. Velocities are for the γ ray of 36.2 keV. The coupling is eQVzz, for the ground level's tabulated quadrupole moment Q of +860 mb (Stone, IAEA, INDC(NDS)-0833, 2021).", "The hyperfine field rests on the calculated magnetic order, leaves out its orbital and dipolar parts, which can be as large, and isn't given as a value. It has hardly been tested at this nucleus, and may be several times off.", "The isomer shift is against a source of ¹⁸⁹Ir, from the density at the nucleus by a straight line that is fitted to the measured shifts of 5 sites. So few sites, none of them in an alloy, make the known error itself unsure, and three of them are complex ions, which we calculated in salts of our own choice. We haven't compared this nucleus's calculated couplings with measured ones.", "Spin–orbit coupling is left out, which can move the gradients at and beside Os. In our tests it moved some heavy elements' by next to nothing, and Bi's in Bi₂Se₃ by over half.", "The gradients are those of the magnetic state, whose order, uneven filling of the orbitals or slight distortion can give a site a gradient or an asymmetry that the structure's symmetry forbids.", "The gradient at Os depends on how its open d shell is filled, which spin–orbit coupling, left out here, can change. In our tests on four salts of Fe with nearly degenerate d orbitals, the splittings were mostly 1.6 to 3 times too large.", "The remaining notes are on the crystal's structure and ground state.", "With spin–orbit coupling a gap in r²SCAN is usually too narrow, so it needn't be nearer the real one than the gap without.", "The magnetic orders were compared without spin–orbit coupling, which is strong on Os, and can change which is lowest.", "r²SCAN can choose the wrong magnetic order, or give one to a crystal that really has none."], "caution": "The crystal's structure or ground state is in some doubt; see the notes after the results.", "structure": {"cell": {"a": 12.447, "b": 6.027, "c": 7.526, "beta": 116.05}, "sites": [["K", "4i", 0.012, 0, 0.2365], ["K", "4i", 0.3439, 0, 0.2478], ["Os", "4i", 0.3246, 0, 0.7731], ["O", "4i", 0.1653, 0, 0.6239], ["O", "4i", 0.413, 0, 0.639], ["O", "8j", 0.1423, 0.2567, 0.0744]], "relaxed_in": "r²SCAN", "starting_structure": "a calculated one, made by putting other elements into a structure from the Materials Project or the Crystallography Open Database and relaxing it with the learned potential PET-OMat"}, "values": {"sites": {"Os": {"isomer_shift_mm_per_s": -1.58, "quadrupole_coupling_mm_per_s": 6.29, "Vzz_1e21_V_per_m2": 8.83, "asymmetry": 0.49, "Vzz_axis": "at 61° to its shortest bond (to O)", "contact_hyperfine_field_T": null}}}, "ground_state": {"method": "r²SCAN", "program": "dft", "energy_above_hull_meV_per_atom": 64, "magnetic_order": "antiferromagnetic", "kind_of_order_is_decided_in_this_method": false}, "notes_on_the_results": {"notes": ["At Os the calculation gives a contact hyperfine field of size 61.9 T.", "By Löwdin's projections in the DFT code, Os's d orbitals hold 5.72 electrons, and dxy + dx²−y² − (dxz + dyz)/2 − dz² is 0.00, with z along the axis of Vzz. These counts move charge from anions to cations, so they compare only between sites with like neighbours, and to about 0.03 electron. A positive imbalance makes Vzz more positive, but uneven p orbitals, which aren't counted, often outweigh it.", "The remaining notes are on the crystal's structure and ground state.", "Started from a learned potential's guess instead, DFT relaxes the crystal into another form, with space group C2/m and 18.02 Å³ per atom, which is 10 meV per atom lower.", "The crystal lies 64 meV per atom above another structure of this formula, one from our own calculations in space group Amm2.", "Without a U, the gap in r²SCAN of a compound with moments on an open d shell can be several times too narrow."]}, "run_times": {"this_property": ["r²SCAN single point with electric field gradients (28 atoms, 108 k-points, spin-polarised): 28 s on 16 vCPUs (Intel Xeon).", "r²SCAN single point (28 atoms, 108 k-points, spin-polarised): 2.5 min on 16 vCPUs (Intel Xeon).", "Together these used 47 vCPU-minutes."]}}